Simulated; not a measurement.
{"formula": "Ti3Co5B2", "space_group": "P4/mbm", "property": "Bader charges", "method": {"name": "r²SCAN, with Bader's analysis of the density", "program": "our DFT code", "known_error": "In our tests on over 100 crystals, our DFT code's and VASP's mean charges of an element differed by 0.01 e in the median, and by about 0.3 e at most, in perchlorates, where our DFT code's match a calculation with all the electrons."}, "notes": ["Sites are numbered by element in the order of the structure's list, and are given only where an element's atoms differ by 0.05 e or more.", "A Bader charge is not an oxidation state: in a salt it's usually smaller, and in an alloy it also counts how the atoms share the space.", "Our own script averages the atoms' charges, and gives any maximum of the density on a bond between two like atoms of a non-metal or metalloid to those atoms.", "Electrons between the atoms, as in an electride, count as an atom's unless the density has a maximum there.", "The remaining notes are on the crystal's structure and ground state.", "r²SCAN puts the magnetic metals Cr, Fe and Co too low in energy beside many of their compounds, so one that has been made can seem unstable, most of all where that element is among its competing phases.", "r²SCAN can give a metal moments that are too large, or that the real one lacks, and can choose the wrong order."], "caution": "The crystal's structure or ground state is in some doubt; see the notes after the results.", "values": {"mean_charges_e": {"Ti": 1.45, "Co": -0.63, "B": -0.6}, "charges_of_unlike_sites_e": {"Ti1": 1.34, "Ti2": 1.51, "Co1": -0.34, "Co2": -0.7}, "mean_basin_volumes_Å3": {"Ti": 9.2, "Co": 12.8, "B": 8.2}}, "structure": {"cell": {"a": 8.576, "c": 2.943}, "sites": [["Ti", "2a", 0, 0, 0], ["Ti", "4g", 0.1749, 0.6749, 0], ["Co", "2c", 0, 0.5, 0.5], ["Co", "8j", 0.0692, 0.2201, 0.5], ["B", "4g", 0.3784, 0.8784, 0]], "relaxed_in": "r²SCAN", "starting_structure": "a measured one from the Crystallography Open Database"}, "ground_state": {"method": "r²SCAN", "program": "our DFT code", "energy_above_hull_meV_per_atom": 15, "magnetic_order": "antiferromagnetic"}, "notes_on_the_results": {"notes": ["The remaining notes are on the crystal's structure and ground state.", "In its magnetic order, a distortion strains the crystal by up to 1.0% and shifts atoms by up to 0.02 Å, which is averaged out in the structure that is given."]}, "run_times": {"this_property": ["Our DFT code, r²SCAN single point with Bader charges (40 atoms, 192 k-points, spin-polarised): 24 min on 32 vCPUs (AMD EPYC)."]}}